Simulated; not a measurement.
{"formula": "Ba3ScSb2O9", "space_group": "P-3m1", "property": "Bader charges", "method": {"name": "r²SCAN, with Bader's analysis of the density", "program": "our DFT code", "known_error": "In our tests on over 100 crystals, our DFT code's and VASP's mean charges of an element differed by 0.01 e in the median, and by about 0.3 e at most, in perchlorates, where our DFT code's match a calculation with all the electrons."}, "notes": ["A Bader charge is not an oxidation state: in a salt it's usually smaller, and in an alloy it also counts how the atoms share the space.", "Our own script averages the atoms' charges, and gives any maximum of the density on a bond between two like atoms of a non-metal or metalloid to those atoms.", "Electrons between the atoms, as in an electride, count as an atom's unless the density has a maximum there.", "The values leave out spin–orbit coupling."], "caution": "The crystal's structure or ground state is in some doubt; see the notes after the results.", "structure": {"cell": {"a": 5.879, "c": 7.192}, "sites": [["Ba", "1a", 0, 0, 0], ["Ba", "2d", "1/3", "2/3", 0.3335], ["Sc", "1b", 0, 0, 0.5], ["Sb", "2d", "1/3", "2/3", 0.8271], ["O", "3e", 0.5, 0, 0], ["O", "6i", 0.1701, 0.8299, 0.669]], "relaxed_in": "r²SCAN", "starting_structure": "a calculated one from the Alexandria database"}, "values": {"mean_charges_e": {"Ba": 1.59, "Sc": 2.11, "Sb": 2.71, "O": -1.37}, "mean_basin_volumes_Å3": {"Ba": 22.0, "Sc": 8.3, "Sb": 10.1, "O": 13.4}}, "ground_state": {"method": "r²SCAN", "program": "our DFT code", "energy_above_hull_meV_per_atom": 60, "magnetic_order": "none"}, "notes_on_the_results": {"notes": ["The remaining notes are on the crystal's structure and ground state.", "The ground state's Fermi level lies about 1.7 eV above a gap of about 1.4 eV, with 1 electron between them for every 15 atoms.", "By the formula's charges, its Sb has a partly filled s shell, so in the real crystal those ions may split into two valences and open a gap. In our tests BaBiO₃, SrBiO₃ and BiO₂ were metals with one Bi site, but had gaps in lower forms with two."]}, "run_times": {"this_property": ["Our DFT code, r²SCAN single point with Bader charges (15 atoms, 525 k-points): 9 s on 16 vCPUs (AMD EPYC)."]}}